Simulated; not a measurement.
{"series": "Crystals in I4mm with 1+2 Ge, 1 Ir and 1 X in the primitive cell: Hall coefficients", "what_changes": "the element X, and at times its site or the structure's type", "about": "These values are gathered from the members' own records, and the series may have further members that aren't given here. A pair of members is compared in the methods that have both. The methods disagree on it if two put it in opposite orders, each by more than any stated margin, and it's otherwise too close to tell if one is within that margin. Signs are counted likewise. A percentage is null where the mean size is within the margin. Agreement between methods doesn't show that they're right.", "quantities": [{"quantity": "the mean weak-field Hall coefficient at 295 K, for equal mean free paths, in 1e-10 m³/C", "methods_and_checks": ["Plane-wave PAW DFT, on perfect crystals at zero pressure, some of which may really be disordered, or stable only at another pressure or temperature. The main method is r²SCAN. Every method takes the main one's 0 K lattice. The transport is semiclassical, and the scattering isn't calculated: all states are assumed to have equal paths. The mean is a third of the Hall tensor's trace, and is negative for electrons. Our Hall coefficients missed their lab check, which was fixed beforehand for equal paths. In 15 nonmagnetic compounds at room temperature, two of them silicides and none an aluminide, the main method's differed from the measured ones by a median 59%, with one sign wrong, and 5 of 14 elements' signs were wrong too. For equal times the compounds' differed by 57%, with no sign wrong. With the phonons' own scattering they differed by 39%, with no sign wrong, in the 14 that gave a value. Most of the measurements are of films or were read off figures, and three doubtful ones were left out. Other studies of three of our worst misses, which we looked for only afterwards, differ from those used by up to tenfold and lie nearer to ours, so these figures may overstate our errors up to twofold."], "members": [{"member": "SrIrGe3 (I4mm)", "note": "The mean Hall coefficient's sign depends on the scattering: r²SCAN's for equal paths is the opposite of that for equal times, and so may be wrong. In r²SCAN its bands' parts of the mean Hall coefficient for equal paths nearly cancel, so unequal scattering could change even its sign.", "r²SCAN": -0.189, "PBEsol": -0.099, "LAK": -0.236, "HSE06": 0.067, "r²SCAN with spin–orbit coupling": 0.181}, {"member": "BaIrGe3 (I4mm)", "note": "The mean Hall coefficient's sign depends on the scattering: r²SCAN's for equal paths is the opposite of that for equal times, and so may be wrong. In r²SCAN its bands' parts of the mean Hall coefficient for equal paths nearly cancel, so unequal scattering could change even its sign.", "r²SCAN": -0.004, "PBEsol": -0.004, "LAK": -0.096, "HSE06": 0.328, "r²SCAN with spin–orbit coupling": 0.303}, {"member": "LaIrGe3 (I4mm)", "note": "In r²SCAN its bands' parts of the mean Hall coefficient for equal paths nearly cancel, so unequal scattering could change even its sign.", "r²SCAN": 1.62, "PBEsol": 1.85, "LAK": 1.59, "HSE06": 2.05, "r²SCAN with spin–orbit coupling": 1.69}], "agreement": {"margin": 0.05, "all methods": {"on_each_member's_sign": {"agree": 1, "disagree": 2}, "on_each_pair's_order": {"agree": 3, "disagree": 0}}, "PBEsol against r²SCAN": {"on_each_member's_sign": {"agree": 2, "disagree": 0, "too_close_to_tell": 1}, "on_each_pair's_order": {"agree": 3, "disagree": 0}, "mean_difference": 0.107, "mean_absolute_difference_as_percent_of_the_mean_size": 17.7, "mean_absolute_difference_in_changes_between_members_as_percent_of_their_mean_size": 12.7}, "LAK against r²SCAN": {"on_each_member's_sign": {"agree": 2, "disagree": 0, "too_close_to_tell": 1}, "on_each_pair's_order": {"agree": 3, "disagree": 0}, "mean_difference": -0.0563, "mean_absolute_difference_as_percent_of_the_mean_size": 9.3, "mean_absolute_difference_in_changes_between_members_as_percent_of_their_mean_size": 3.4}, "HSE06 against r²SCAN": {"on_each_member's_sign": {"agree": 1, "disagree": 1, "too_close_to_tell": 1}, "on_each_pair's_order": {"agree": 3, "disagree": 0}, "mean_difference": 0.339, "mean_absolute_difference_as_percent_of_the_mean_size": 56.2, "mean_absolute_difference_in_changes_between_members_as_percent_of_their_mean_size": 9.6}, "r²SCAN with spin–orbit coupling against r²SCAN": {"on_each_member's_sign": {"agree": 1, "disagree": 1, "too_close_to_tell": 1}, "on_each_pair's_order": {"agree": 3, "disagree": 0}, "mean_difference": 0.249, "mean_absolute_difference_as_percent_of_the_mean_size": 41.2, "mean_absolute_difference_in_changes_between_members_as_percent_of_their_mean_size": 16.6}}}, {"quantity": "the mean weak-field Hall coefficient at 295 K, for equal relaxation times, in 1e-10 m³/C", "methods_and_checks": ["Plane-wave PAW DFT, on perfect crystals at zero pressure, some of which may really be disordered, or stable only at another pressure or temperature. The main method is r²SCAN. Every method takes the main one's 0 K lattice. The transport is semiclassical, and the scattering isn't calculated: all states are assumed to have equal times. The mean is a third of the Hall tensor's trace, and is negative for electrons. Our Hall coefficients missed their lab check, which was fixed beforehand for equal paths. In 15 nonmagnetic compounds at room temperature, two of them silicides and none an aluminide, the main method's differed from the measured ones by a median 59%, with one sign wrong, and 5 of 14 elements' signs were wrong too. For equal times the compounds' differed by 57%, with no sign wrong. With the phonons' own scattering they differed by 39%, with no sign wrong, in the 14 that gave a value. Most of the measurements are of films or were read off figures, and three doubtful ones were left out. Other studies of three of our worst misses, which we looked for only afterwards, differ from those used by up to tenfold and lie nearer to ours, so these figures may overstate our errors up to twofold."], "members": [{"member": "SrIrGe3 (I4mm)", "note": "The mean Hall coefficient's sign depends on the scattering: r²SCAN's for equal paths is the opposite of that for equal times, and so may be wrong. In r²SCAN its bands' parts of the mean Hall coefficient for equal paths nearly cancel, so unequal scattering could change even its sign.", "r²SCAN": 3.01, "PBEsol": 2.81, "LAK": 2.83, "HSE06": 2.73, "r²SCAN with spin–orbit coupling": 3.02}, {"member": "BaIrGe3 (I4mm)", "note": "The mean Hall coefficient's sign depends on the scattering: r²SCAN's for equal paths is the opposite of that for equal times, and so may be wrong. In r²SCAN its bands' parts of the mean Hall coefficient for equal paths nearly cancel, so unequal scattering could change even its sign.", "r²SCAN": 3.49, "PBEsol": 3.21, "LAK": 3.39, "HSE06": 3.17, "r²SCAN with spin–orbit coupling": 3.56}, {"member": "LaIrGe3 (I4mm)", "note": "In r²SCAN its bands' parts of the mean Hall coefficient for equal paths nearly cancel, so unequal scattering could change even its sign.", "r²SCAN": 3.57, "PBEsol": 3.7, "LAK": 3.5, "HSE06": 2.71, "r²SCAN with spin–orbit coupling": 2.3}], "agreement": {"margin": 0.05, "all methods": {"on_each_member's_sign": {"agree": 3, "disagree": 0}, "on_each_pair's_order": {"agree": 1, "disagree": 2}}, "PBEsol against r²SCAN": {"on_each_member's_sign": {"agree": 3, "disagree": 0}, "on_each_pair's_order": {"agree": 3, "disagree": 0}, "mean_difference": -0.117, "mean_absolute_difference_as_percent_of_the_mean_size": 6.1, "mean_absolute_difference_in_changes_between_members_as_percent_of_their_mean_size": 73.2}, "LAK against r²SCAN": {"on_each_member's_sign": {"agree": 3, "disagree": 0}, "on_each_pair's_order": {"agree": 3, "disagree": 0}, "mean_difference": -0.117, "mean_absolute_difference_as_percent_of_the_mean_size": 3.5, "mean_absolute_difference_in_changes_between_members_as_percent_of_their_mean_size": 19.6}, "HSE06 against r²SCAN": {"on_each_member's_sign": {"agree": 3, "disagree": 0}, "on_each_pair's_order": {"agree": 1, "disagree": 1, "too_close_to_tell": 1}, "mean_difference": -0.487, "mean_absolute_difference_as_percent_of_the_mean_size": 14.5, "mean_absolute_difference_in_changes_between_members_as_percent_of_their_mean_size": 103.6}, "r²SCAN with spin–orbit coupling against r²SCAN": {"on_each_member's_sign": {"agree": 3, "disagree": 0}, "on_each_pair's_order": {"agree": 1, "disagree": 2}, "mean_difference": -0.397, "mean_absolute_difference_as_percent_of_the_mean_size": 13.4, "mean_absolute_difference_in_changes_between_members_as_percent_of_their_mean_size": 239.3}}}, {"quantity": "the transverse magnetoresistance at 295 K, in 10 T and for a path of 10 nm, in %", "methods_and_checks": ["Plane-wave PAW DFT, on perfect crystals at zero pressure, some of which may really be disordered, or stable only at another pressure or temperature. The main method is r²SCAN. Every method takes the main one's 0 K lattice. The transport is semiclassical, and the scattering isn't calculated: all states are assumed to have equal paths. It's a mean over three axes at right angles, and has no lab check."], "members": [{"member": "SrIrGe3 (I4mm)", "r²SCAN": 0.74, "PBEsol": 0.79, "LAK": 0.7, "HSE06": 0.68, "r²SCAN with spin–orbit coupling": 0.82}, {"member": "BaIrGe3 (I4mm)", "r²SCAN": 0.61, "PBEsol": 0.63, "LAK": 0.58, "HSE06": 0.53, "r²SCAN with spin–orbit coupling": 0.67}, {"member": "LaIrGe3 (I4mm)", "r²SCAN": 0.82, "PBEsol": 0.99, "LAK": 0.72, "HSE06": 0.77, "r²SCAN with spin–orbit coupling": 0.82}], "agreement": {"margin": 0.01, "all methods": {"on_each_member's_sign": {"agree": 3, "disagree": 0}, "on_each_pair's_order": {"agree": 2, "disagree": 0, "too_close_to_tell": 1}}, "PBEsol against r²SCAN": {"on_each_member's_sign": {"agree": 3, "disagree": 0}, "on_each_pair's_order": {"agree": 3, "disagree": 0}, "mean_difference": 0.08, "mean_absolute_difference_as_percent_of_the_mean_size": 11.1, "mean_absolute_difference_in_changes_between_members_as_percent_of_their_mean_size": 71.4}, "LAK against r²SCAN": {"on_each_member's_sign": {"agree": 3, "disagree": 0}, "on_each_pair's_order": {"agree": 3, "disagree": 0}, "mean_difference": -0.0567, "mean_absolute_difference_as_percent_of_the_mean_size": 7.8, "mean_absolute_difference_in_changes_between_members_as_percent_of_their_mean_size": 33.3}, "HSE06 against r²SCAN": {"on_each_member's_sign": {"agree": 3, "disagree": 0}, "on_each_pair's_order": {"agree": 3, "disagree": 0}, "mean_difference": -0.0633, "mean_absolute_difference_as_percent_of_the_mean_size": 8.8, "mean_absolute_difference_in_changes_between_members_as_percent_of_their_mean_size": 14.3}, "r²SCAN with spin–orbit coupling against r²SCAN": {"on_each_member's_sign": {"agree": 3, "disagree": 0}, "on_each_pair's_order": {"agree": 2, "disagree": 0, "too_close_to_tell": 1}, "mean_difference": 0.0467, "mean_absolute_difference_as_percent_of_the_mean_size": 6.5, "mean_absolute_difference_in_changes_between_members_as_percent_of_their_mean_size": 38.1}}}]}